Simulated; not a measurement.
{"formula": "Dy2MgGe2", "space_group": "P4/mbm", "property": "plasma frequency and Fermi velocity", "method": {"name": "r²SCAN", "program": "Our DFT code and BoltzTraP2 26.3.1", "known_error": "In our tests on 28 metals, its plasma frequencies missed the measured ones by 13% in the median and were mostly too high, most of all in the magnets Fe and FeSn, at 1.7 and 2.6 times the measured."}, "notes": ["BoltzTraP2 interpolated the bands from 240 irreducible k-points. The sums over the Fermi surface are at 300 K, without spin–orbit coupling. The plasma frequency is Drude's, unscreened. All electrons are taken to have one mean free path λ, which isn't calculated. Correlations that make electrons heavier are left out.", "The remaining notes are on the crystal's structure and ground state.", "Dy is calculated as trivalent, with its 4f electrons held in the core, so their moment and levels are left out. Its PAW file is pslibrary's, regenerated with an added f projector that was set by agreement with VASP."], "structure": {"cell": {"a": 7.241, "c": 4.223}, "sites": [["Dy", "4g", 0.1779, 0.6779, 0], ["Mg", "2b", 0, 0, 0.5], ["Ge", "4h", 0.3774, 0.8774, 0.5]], "relaxed_in": "r²SCAN", "starting_structure": "a calculated one from the Materials Project"}, "values": {"plasma_frequency_eV": 2.66, "rms_fermi_velocity_1e5_m_per_s": 4.94, "resistivity_times_mean_free_path_1e-16_ohm_m2": 35.5, "lowest_plasma_frequency_eV": 2.32, "highest_plasma_frequency_eV": 3.24, "resistivity_times_mean_free_path_along_best_axis_1e-16_ohm_m2": 23.8, "resistivity_times_mean_free_path_along_worst_axis_1e-16_ohm_m2": 47.1}, "ground_state": {"method": "r²SCAN", "program": "our DFT code", "energy_above_hull_meV_per_atom": 0, "magnetic_order_without_4f_moments": "none"}, "notes_on_the_results": {"notes": ["The plasma frequency is 2.32 eV in the ab plane and 3.24 along c, with a root mean square of 2.66. On their own k-mesh, these sums have 0.25 states per eV and atom at the Fermi level.", "The resistivity times λ is 47.1 × 10⁻¹⁶ Ω m² in the ab plane and 23.8 along c, with a harmonic mean of 35.5."]}, "run_times": {"this_property": ["Our DFT code, r²SCAN single point with band energies (10 atoms, 192 k-points, bands at 48 k-points): 18 s on 4 vCPUs (AMD EPYC).", "Our DFT code, r²SCAN single point with band energies, 4 runs (10 atoms, 192 k-points): from 13 s (bands at 240 k-points) to 15 s (bands at 320 k-points) on 16 vCPUs (AMD EPYC), summing to 58 s.", "BoltzTraP2, band interpolation and Boltzmann transport, 3 runs (10 atoms, 5 bands): from 3 s (48 irreducible k-points) to 4 s (240 irreducible k-points) on 4 vCPUs (AMD EPYC), summing to 11 s.", "Together these used 17 vCPU-minutes."]}}